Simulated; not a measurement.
{"formula": "YB12", "space_group": "Fm-3m", "property": "dilute substitutional solute", "of": {"solute": "Mo"}, "method": {"name": "r²SCAN supercell, relaxed in a fixed cell and corrected for its strain", "program": "dft", "known_error": "In pure non-magnetic metals, plain r²SCAN missed 22 measured heats of solution by 0.13 eV on average and up to 0.5, 32 changes of volume by 0.6 Å³ and up to 3.8, with transition metals' the worst, and 18 bindings with a vacancy by 0.07 eV and up to 0.2, and all three heats at saturation were 0.3 to 0.7 eV too high; no compound was checked."}, "notes": ["One atom of Mo took the place of one of Y or B in a supercell of 104 atoms that repeats every 10.6 Å, and the atoms were relaxed in the fixed cell. Each of two unlike sites was calculated.", "Only the kinds of vacancy beside the solute were calculated, and the host's commonest may be another."], "values": {"replaces": "Y", "heat_of_solution_from_its_element_eV": 1.24, "chemical_potential_of_the_replaced_atom_for_that_heat_from_its_element_eV": -3.45, "heat_of_solution_at_saturation_eV": 2.59, "change_of_volume_Å3_per_solute_atom": -5.2, "strongest_binding_with_a_neighbouring_vacancy_eV": 0.83, "that_vacancy_is_of": "B"}, "structure": {"cell": {"a": 7.491}, "sites": [["Y", "4a", 0, 0, 0], ["B", "48i", 0.5, 0.1689, 0.1689]], "relaxed_in": "r²SCAN", "starting_structure": "a measured one from the Crystallography Open Database"}, "ground_state": {"method": "r²SCAN", "program": "dft", "energy_above_hull_meV_per_atom": 0, "magnetic_order": "none"}, "notes_on_the_results": {"notes": ["Its heat of solution on Y is 1.24 eV, counted from bcc Mo (space group Im-3m). That is for the growth of the host that favours the solute most, with a chemical potential, counted from the element at 0 K, of −3.45 eV for Y, in equilibrium with elemental B. The heat would be 4.78 eV on B, in the growth that favours each. So those differences needn't be site preferences. The Mo prefers the site of Y to that of B by 3.55 eV where the host is grown poorest in Y, and the site of Y to that of B by 3.32 eV where it is poorest in B. At saturation the heat on Y is 2.59 eV, with chemical potentials, counted from the elements at 0 K, of −1.35 eV for Mo and −3.45 eV for Y, in equilibrium with elemental B and solid MoB₂ from the Materials Project. The higher the heat at saturation, the less dissolves.", "With the Mo on Y, relaxing moves the nearest atoms: 24 B by between 0.09 Å inwards and 0.05 Å outwards. The Mo ends 0.51 Å off the site, and as nearest neighbours has 16 B at 2.34 to 2.74 Å. By the cell's stress and the host's bulk modulus, each atom of Mo would shrink the crystal by 5.2 Å³, or 64% of a mean atom's volume. For the fixed cell's strain, 0.01 eV has been taken off its energy there. For a large misfit, larger cells changed the heats by up to 0.2 eV in our three tests, and may change them by more. The Mo has next to no moment.", "On B the Mo would change the volume by +13.5 Å³, and has 6 B at 2.02 to 2.42 Å.", "Its binding energy with a vacancy of B at 2.78 Å is 0.83 eV, so they attract. There the Mo, which is on Y, moves 0.23 Å away from the empty site. That is counted from the solute and the vacancy in cells of their own, with every cell corrected for its strain. In the cell that gives the binding of 0.83 eV, one Y lies 5.1 Å away, about as far as the supercell reaches, yet its bond to one B, which is 4.2 Å from the defect, goes from 2.78 to 2.90 Å. So the distortion may be that of the defect and its copies together, and a lone one's may differ.", "No site between the atoms was calculated. Each cell was relaxed again after the Mo, or a lone vacancy's neighbour, had been pushed 0.3 Å off its place, so that no symmetry could hold it. That lowered the cell's energy by 0.25 eV for the lone Mo on Y and 0.04 eV for the lone Mo on B, and the results above are for those forms. A lower form may still have been missed. Zero-point motion and the entropy of vibrations are left out."]}, "run_times": {"this_property": ["Choice of a supercell: 2 s on 16 vCPUs (Intel Xeon).", "r²SCAN single point, 3 runs (13 atoms, 12×12×12 k-mesh): 9 s each on 4 vCPUs (AMD EPYC), summing to 27 s.", "r²SCAN single point, 11 runs: from 14 s (104 atoms, 3×3×3 k-mesh, spin-polarised) to 4.3 min (104 atoms, 6×6×6 k-mesh) on 16 vCPUs (AMD EPYC), summing to 18 min.", "r²SCAN relaxation in a fixed cell, 14 runs (3×3×3 k-mesh): from 11 s (104 atoms, 4 steps) to 84 s (104 atoms, 8 steps) on 16 vCPUs (AMD EPYC), summing to 11 min.", "Together these used 7.6 vCPU-hours.", "Its runs, timed or not, include those on the perfect crystal, but not any shared ones behind its elements' energies and its competing phases."]}}